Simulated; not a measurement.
{"formula": "Sc2S3", "space_group": "C2/m", "property": "point defect", "of": {"defect": "S vacancy", "site": ["S", "4i", 0.2622, 0, 0.7556]}, "method": {"name": "HSE06 supercell at one k-point, with the atoms held where r²SCAN left them after a search in PBEsol, and corrected for its size", "program": "VASP 6.6.1, with our DFT code for the band gap and the permittivities, and pydefect 0.10.1 for the correction", "known_error": "Seven anion vacancies' levels were 0.5 eV from measured ones on average."}, "notes": ["A shallow level's depth isn't the hybrid's own, since the model takes its mass and permittivity from the study in r²SCAN.", "The remaining notes are on the crystal's structure and ground state.", "The gap in r²SCAN is typically 20 to 30% too narrow, by our tests."], "caution": "Some of these results are doubtful; see the notes after them.", "structure": {"cell": {"a": 6.404, "b": 11.076, "c": 6.37, "beta": 109.55}, "sites": [["Sc", "2a", 0, 0, 0], ["Sc", "2d", 0, 0.5, 0.5], ["Sc", "4g", 0, 0.3328, 0], ["S", "4i", 0.2622, 0, 0.7556], ["S", "8j", 0.2487, 0.338, 0.7595]], "relaxed_in": "r²SCAN", "starting_structure": "a calculated one from the Materials Project"}, "values": {"host_band_gap_eV": 1.92, "stable_charges": [2, 1, 0], "further_charges_may_be_stable": true, "transition_levels": [{"charges": "+2/+1", "above_valence_band_eV": 1.86, "below_conduction_band_eV": 0.06, "kind": "shallow donor"}, {"charges": "+1/0", "above_valence_band_eV": 1.9, "below_conduction_band_eV": 0.01, "kind": "shallow donor"}]}, "ground_state": {"method": "r²SCAN", "program": "our DFT code", "energy_above_hull_meV_per_atom": 0, "magnetic_order": "none"}, "notes_on_the_results": {"notes": ["Charges from +2 to 0 were calculated, in a supercell of 50 atoms whose images lie 10.4 Å apart. There, at one mean-value k-point, away from Γ, VASP relaxed six defect structures with PBEsol, and then, with r²SCAN, the best at each charge that the defect held. A relaxation stops, often at its first step in the second functional, once it is predicted to gain under 4 meV more in the first or 8 meV in the second, and that gain is counted. One that runs out of steps may have up to 50 meV left. The size correction (after Kumagai and Oba) uses a static permittivity of 20 to 22 by axis. Of two sites it is on the one that is lowest at a charge of +2, by 0.19 eV in PBEsol. Its other charges were started only there, and on another site its levels may differ.", "VASP then ran HSE06 on two of the defect's structures and on the perfect cell, with the atoms held. Those are the states that were stable in r²SCAN or might become so, and the hybrid hasn't tested any other charge. The valence-band top is the perfect cell's highest level, moved by r²SCAN's step from its k-point to the true top, and the gap of 1.9 eV is HSE06's by our DFT code.", "As the Fermi level rises through the gap, the defect's charge goes from +2 to +1, then 0. (+2/+1) is shallow: no deeper state of its electron was found, and a hydrogen-like model with a calculated band mass of 0.47 free-electron masses binds it by roughly 0.06 eV. (+1/0) is shallow: no deeper state of its electron was found, and a hydrogen-like model with a calculated band mass of 0.47 free-electron masses binds it by roughly 0.015 eV. No negative state was found to be stable in the gap.", "Counting from the valence-band top, the study from r²SCAN's energies, in the same gap, has (+2/+1) shallow, about 0.06 eV from the conduction-band bottom by a hydrogen-like model; (+1/0) shallow, about 0.015 eV from the conduction-band bottom by a hydrogen-like model.", "At a charge of +2, its 4 nearest Sc (at first 2.57 to 2.64 Å away) move about 0.25 Å outwards.", "In HSE06 some of the charge is in a band at a charge of +1, so that state is left out.", "No run was made at a negative charge, since the search stops where PBEsol shows no level of the defect's own for more electrons, so such a state isn't ruled out.", "These further numbers aren't settled. A state at a charge of +1 isn't counted, since some of the charge is in a band. If it is counted, then by HSE06's own states, at +2 and +1, (+2/+1) lies 0.03 eV below the conduction-band bottom. The energy of so spread an electron depends on the cell. At its one k-point, the perfect crystal's lowest empty level lies 0.33 eV above the conduction-band bottom, and the electron gains up to 0.12 eV by exchange with itself.", "Another form of this crystal is 4 meV per atom lower, so this one may be unstable to a distortion that this supercell can't hold."]}, "run_times": {"this_property": ["Our DFT code, r²SCAN single point (10 atoms, 36 k-points): 8 s on 4 vCPUs (AMD EPYC).", "Our DFT code, HSE06 single point with band energies (10 atoms, 80 k-points, bands at 2 k-points): 86 s on 16 vCPUs (AMD EPYC).", "Our DFT code, r²SCAN single point with band energies (10 atoms, 100 k-points, bands at 4 k-points): 8 s on 4 vCPUs (AMD EPYC).", "Our DFT code, r²SCAN DFPT Γ-point phonons, permittivity and Born charges with their ground state (10 atoms, 80 k-points, further k-points of its own for the field's response): 44 s on 16 vCPUs (AMD EPYC).", "pydefect, finite-size charge corrections, 7 runs: 2 to 4 s each on 4 vCPUs, summing to 19 s.", "Its runs, timed or not, include those on the perfect crystal, and the semilocal search for the defect's structures."]}}